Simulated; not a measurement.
{"formula": "Sc5Rh4Pd", "space_group": "P4/mmm", "property": "plasma frequency and Fermi velocity", "method": {"name": "r²SCAN", "program": "The DFT code and BoltzTraP2 26.3.1", "known_error": "In our tests on 28 metals, its plasma frequencies missed the measured ones by 13% in the median and were mostly too high, most of all in the magnets Fe and FeSn, at 1.7 and 2.6 times the measured."}, "notes": ["BoltzTraP2 interpolated the bands from 308 irreducible k-points. The sums over the Fermi surface are at 300 K, without spin–orbit coupling. The plasma frequency is Drude's, unscreened. All electrons are taken to have one mean free path λ, which isn't calculated. Correlations that make electrons heavier are left out."], "structure": {"cell": {"a": 3.212, "c": 16.289}, "sites": [["Sc", "1a", 0, 0, 0], ["Sc", "2g", 0, 0, 0.198], ["Sc", "2g", 0, 0, 0.3961], ["Rh", "2h", 0.5, 0.5, 0.0993], ["Rh", "2h", 0.5, 0.5, 0.2985], ["Pd", "1d", 0.5, 0.5, 0.5]], "relaxed_in": "r²SCAN", "starting_structure": "a calculated one from the Open Quantum Materials Database"}, "values": {"plasma_frequency_eV": 4.27, "rms_fermi_velocity_1e5_m_per_s": 5.34, "resistivity_times_mean_free_path_1e-16_ohm_m2": 16.2, "lowest_plasma_frequency_eV": 3.27, "highest_plasma_frequency_eV": 5.77, "resistivity_times_mean_free_path_along_best_axis_1e-16_ohm_m2": 9.56, "resistivity_times_mean_free_path_along_worst_axis_1e-16_ohm_m2": 24.7}, "ground_state": {"method": "r²SCAN", "program": "dft", "energy_above_hull_meV_per_atom": 6, "magnetic_order": "none"}, "notes_on_the_results": {"notes": ["The plasma frequency is 3.27 eV in the ab plane and 5.77 along c, with a root mean square of 4.27. On their own k-mesh, these sums have 0.41 states per eV and atom at the Fermi level.", "The resistivity times λ is 24.7 × 10⁻¹⁶ Ω m² in the ab plane and 9.56 along c, with a harmonic mean of 16.2."]}, "run_times": {"this_property": ["r²SCAN single point with band energies (10 atoms, 288 k-points, bands at 57 k-points): 19 s on 4 vCPUs (AMD EPYC).", "r²SCAN single point with band energies, 4 runs (10 atoms, 288 k-points): from 11 s (bands at 132 k-points) to 20 s (bands at 320 k-points) on 16 vCPUs (AMD EPYC), summing to 61 s.", "BoltzTraP2, band interpolation and Boltzmann transport, 3 runs (10 atoms): from 8 s (9 bands, 57 irreducible k-points) to 9 s (10 bands, 308 irreducible k-points) on 4 vCPUs (AMD EPYC), summing to 26 s.", "Together these used 19 vCPU-minutes."]}}